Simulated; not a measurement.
{"formula": "MnPd3O6", "space_group": "Cmmm", "property": "electric field gradients and quadrupole couplings", "method": {"name": "r²SCAN+U (U = 1.7 eV on Mn)", "program": "dft", "known_error": "In our tests on 74 crystals, none a known magnet or with a U, 83 quadrupole couplings lay typically 10% from the measured ones, but small ones can be far off, and in four salts with nearly degenerate d orbitals Fe's Mössbauer splittings were mostly 1.6 to 3 times too large."}, "notes": ["The gradients are for atoms at rest. Vzz is the tensor's principal value of largest size. A coupling is the size of eQVzz/h, for the isotope's tabulated quadrupole moment Q (Stone, IAEA, INDC(NDS)-0833, 2021). A site's number counts its element's sites in the structure's order.", "The gradients are those of the magnetic state, whose order, uneven filling of the orbitals or slight distortion can give a site a gradient or an asymmetry that the structure's symmetry forbids. Where it makes a site's atoms differ, the largest is given. An NQR line leaves out the hyperfine field of that order, which would split it.", "The remaining notes are on the crystal's structure and ground state.", "In our tests on oxides, the gap in r²SCAN with a U missed measured ones by 0.5 eV on average, and was about as often too wide as too narrow.", "r²SCAN+U can choose the wrong magnetic order, or give one to a crystal that really has none."], "caution": "Some of these results are doubtful; see the notes after them.", "values": {"sites": {"Mn": {"Vzz_1e21_V_per_m2": 5.16, "asymmetry": 0.77, "Vzz_axis": "along a", "isotope": "55Mn", "quadrupole_coupling_size_MHz": 41.2, "highest_NQR_line_MHz": 11.3}, "Pd1": {"Vzz_1e21_V_per_m2": null}, "Pd2": {"Vzz_1e21_V_per_m2": null}, "O1": {"Vzz_1e21_V_per_m2": -12.8, "asymmetry": 0.54, "isotope": "17O", "quadrupole_coupling_size_MHz": 7.94, "highest_NQR_line_MHz": 2.27}, "O2": {"Vzz_1e21_V_per_m2": -10.4, "asymmetry": 0.13, "isotope": "17O", "quadrupole_coupling_size_MHz": 6.45, "highest_NQR_line_MHz": 1.93}}}, "structure": {"cell": {"a": 7.15, "b": 9.997, "c": 3.125}, "sites": [["Mn", "2a", 0, 0, 0], ["Pd", "2b", 0.5, 0, 0], ["Pd", "4f", 0.25, 0.25, 0.5], ["O", "4j", 0, 0.1528, 0.5], ["O", "8p", 0.2088, 0.3732, 0]], "relaxed_in": "r²SCAN+U (U = 1.7 eV on Mn)", "starting_structure": "a calculated one, made by putting other elements into a structure from the Materials Project or the Crystallography Open Database and relaxing it with the learned potential PET-OMat"}, "ground_state": {"method": "r²SCAN+U", "program": "dft", "energy_above_hull_meV_per_atom": 13, "magnetic_order": "antiferromagnetic"}, "notes_on_the_results": {"notes": ["In 10²¹ V/m², Vzz comes out as −4.22 (asymmetry 0.01) at Pd1 and −3.84 (asymmetry 0.46) at Pd2. That isn't given as a value, since it's what is left of large parts that cancel, on which our codes have disagreed.", "By Löwdin's projections, Mn's d orbitals hold 5.16 electrons, and dxy + dx²−y² − (dxz + dyz)/2 − dz² is +0.02, with z along the axis of Vzz. These counts move charge from anions to cations, so they compare only between sites with like neighbours, and to about 0.03 electron. A positive imbalance makes Vzz more positive, but uneven p orbitals, which aren't counted, often outweigh it.", "The remaining notes are on the crystal's structure and ground state.", "The electrons with a U may settle in several states, and this is the lowest that a search found in this cell."]}, "run_times": {"this_property": ["r²SCAN+U single point with electric field gradients (20 atoms, 384 k-points, spin-polarised): 25 s on 16 vCPUs (AMD EPYC).", "r²SCAN+U single point (20 atoms, 384 k-points, spin-polarised): 38 s on 16 vCPUs (AMD EPYC).", "Together these used 17 vCPU-minutes."]}}